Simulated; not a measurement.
{"formula": "Cs3NiCl7", "space_group": "P4/mbm", "property": "Bader charges", "method": {"name": "r²SCAN+U+rVV10 (U = 2.4 eV on Ni), with Bader's analysis of the density", "program": "our DFT code", "known_error": "In our tests on over 100 crystals, our DFT code's and VASP's mean charges of an element differed by 0.01 e in the median, and by about 0.3 e at most, in perchlorates, where our DFT code's match a calculation with all the electrons."}, "notes": ["Sites are numbered by element in the order of the structure's list, and are given only where an element's atoms differ by 0.05 e or more.", "A Bader charge is not an oxidation state: in a salt it's usually smaller, and in an alloy it also counts how the atoms share the space.", "Our own script averages the atoms' charges, and gives any maximum of the density on a bond between two like atoms of a non-metal or metalloid to those atoms.", "The remaining notes are on the crystal's structure and ground state.", "In a compound of low-spin Fe, Co or Ni without moments, the gap in r²SCAN+U+rVV10 can be too wide as well as too narrow."], "values": {"mean_charges_e": {"Cs": 0.87, "Ni": 1.14, "Cl": -0.54}, "charges_of_unlike_sites_e": {"Cl1": -0.85, "Cl2": -0.48, "Cl3": -0.49}, "mean_basin_volumes_Å3": {"Cs": 36.9, "Ni": 8.3, "Cl": 30.0}}, "structure": {"cell": {"a": 9.629, "c": 7.104}, "sites": [["Cs", "2a", 0, 0, 0], ["Cs", "4h", 0.1803, 0.6803, 0.5], ["Ni", "2d", 0, 0.5, 0], ["Cl", "2b", 0, 0, 0.5], ["Cl", "4g", 0.1638, 0.6638, 0], ["Cl", "8k", 0.3842, 0.8842, 0.2211]], "relaxed_in": "r²SCAN+U+rVV10 (U = 2.4 eV on Ni)", "starting_structure": "a calculated one from the Alexandria database"}, "ground_state": {"method": "r²SCAN+U+rVV10", "program": "our DFT code", "energy_above_hull_meV_per_atom": 97, "magnetic_order": "none"}, "run_times": {"this_property": ["Our DFT code, r²SCAN+U+rVV10 single point with Bader charges (22 atoms, 72 k-points): 20 s on 16 vCPUs (AMD EPYC)."]}}